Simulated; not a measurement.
{"formula": "Ag6ScF12", "space_group": "R-3", "property": "magnetic moments under pressure", "method": {"name": "r²SCAN, from cells of slightly less and more volume with the shape and atoms relaxed, at 0 K", "program": "dft", "known_error": "In our tests of r²SCAN on three strongly magnetic metals, the net moment's fall with pressure was within 12% of the measured one in two of them, but three times too small in YFe₂, and in 29 crystals whose d ln m/d ln V was 1 or more, another meta-GGA found no magnetic order in half, and typically differed by a factor of two in the rest."}, "notes": ["The remaining notes are on the crystal's structure and ground state.", "Without a U, r²SCAN can turn an insulating oxide or halide with moments into a metal.", "r²SCAN can give a metal moments that are too large, or that the real one lacks, and can choose the wrong order."], "caution": "The crystal's structure or ground state is in some doubt; see the notes after the results.", "structure": {"cell": {"a": 10.192, "c": 9.331}, "sites": [["Ag", "18f", 0.0454, 0.2522, 0.6517], ["Sc", "3a", 0, 0, 0], ["F", "18f", 0.0155, 0.2337, 0.4031], ["F", "18f", 0.0426, 0.1829, 0.8819]], "relaxed_in": "r²SCAN", "starting_structure": "a calculated one from the Alexandria database"}, "values": {"log_moment_slope_with_log_volume": 0.23, "hydrostatic_bulk_modulus_GPa": 61.4}, "ground_state": {"method": "r²SCAN", "program": "dft", "energy_above_hull_meV_per_atom": 9, "magnetic_order": "ferromagnetic", "kind_of_order_is_decided_in_this_method": false}, "notes_on_the_results": {"notes": ["With 2% less and more volume (steps of 0.02 in ln V), and the shape and atoms relaxed, in the same magnetic order, the pressure changes by +1.34 and −1.11 GPa, which is a bulk modulus of 61.4 GPa. Each 1% of volume changes a by 0.51% and c by −0.01%.", "The integral of the spin density's size, which is 0.17 μB per atom, changes by −0.44% when squeezed and by +0.49% when stretched, so d ln m/d ln V is 0.23. The net moment doesn't change.", "The remaining notes are on the crystal's structure and ground state.", "The magnetic order is undecided, since the lowest states are too close to rank with confidence."]}, "run_times": {"this_property": ["r²SCAN relaxation in a fixed cell, 7 runs (19 atoms, 325 k-points, spin-polarised): from 49 s (6 steps) to 1.7 min (3 steps) on 16 vCPUs, summing to 8.4 min."]}}